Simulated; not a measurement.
{"formula": "Ca4LaO(BO3)3", "space_group": "Cm", "property": "point defect", "of": {"defect": "Y on Ca's site", "site": ["Ca", "4b", 0, 0.1144, 0]}, "method": {"name": "HSE06 supercell at one k-point, with the atoms held where r²SCAN left them after a search in PBEsol, and corrected for its size", "program": "VASP 6.6.1, with our DFT code for the band gap and the permittivities, and pydefect 0.10.1 for the correction"}, "notes": ["Charges from +1 to −1 were calculated, in a supercell of 72 atoms whose images lie 9.8 Å apart. There, at one mean-value k-point, away from Γ, VASP relaxed twelve defect structures with PBEsol, and then, with r²SCAN, the best at each charge that the defect held. A relaxation stops, often at its first step in the second functional, once it is predicted to gain under 4 meV more in the first or 8 meV in the second, and that gain is counted. One that runs out of steps may have up to 50 meV left. The size correction (after Kumagai and Oba) uses a static permittivity of 8.8 to 14.7 by axis. Of two sites it is on the one that is lowest at a charge of +1, by 0.26 eV in PBEsol. Its other charges were started only there, and on another site its levels may differ.", "This Y has its usual valence at a charge of +1, so at −1 the last electrons may be trapped on the host's atoms beside it. Only the nearest neighbours are listed, so longer bonds may be left out.", "The remaining notes are on the crystal's structure and ground state.", "The gap in r²SCAN is typically 20 to 30% too narrow, by our tests."], "caution": "Some of these results are doubtful; see the notes after them.", "values": {"host_band_gap_eV": 6.06, "stable_charges": [1, -1], "further_charges_may_be_stable": true, "transition_levels": [{"charges": "+1/-1", "above_valence_band_eV": 5.36, "below_conduction_band_eV": 0.7}]}, "structure": {"cell": {"a": 8.147, "b": 16.047, "c": 3.628, "beta": 101.4}, "sites": [["Ca", "4b", 0, 0.1144, 0], ["Ca", "4b", 0.1287, 0.3186, 0.3381], ["La", "2a", 0.3532, 0, 0.6652], ["B", "2a", 0.7412, 0, 0.3764], ["B", "4b", 0.3128, 0.1958, 0.7578], ["O", "2a", 0.1734, 0, 0.0818], ["O", "2a", 0.5683, 0, 0.279], ["O", "4b", 0.1601, 0.1687, 0.5588], ["O", "4b", 0.322, 0.2707, 0.9453], ["O", "4b", 0.326, 0.4252, 0.4247], ["O", "4b", 0.4554, 0.1485, 0.7631]], "relaxed_in": "r²SCAN", "starting_structure": "a measured one from the Crystallography Open Database"}, "ground_state": {"method": "r²SCAN", "program": "our DFT code", "energy_above_hull_meV_per_atom": 1, "magnetic_order": "none"}, "notes_on_the_results": {"notes": ["VASP then ran HSE06 on four of the defect's structures and on the perfect cell, with the atoms held. Those are the states that were stable in r²SCAN or might become so, and the hybrid hasn't tested any other charge. The valence-band top is the perfect cell's highest level, moved by r²SCAN's step from its k-point to the true top, and the gap of 6.1 eV is HSE06's by our DFT code.", "As the Fermi level rises through the gap, the defect's charge goes from +1 to −1. (+1/−1) lies 5.36 eV above the valence-band top and 0.70 eV below the conduction-band bottom. It takes more than one electron at once, but there the charge 0 lies 0.08 eV higher, so near that a negative U isn't shown.", "Counting from the valence-band top, the study from r²SCAN's energies, in the same gap, has (+1/0) at 4.88 eV; (0/−1) unsettled at 5.61 eV. That study's energy at a charge of 0 isn't plain r²SCAN's, whose self-interaction tends to spread a carrier. The trapped electron's energy is taken from its orbital, as calculated in the same structure without that carrier. Not all of that study's levels are settled.", "At a charge of +1, it has 6 O at 2.21 to 2.31 Å, where Ca had 6 O at 2.30 to 2.42 Å. At a charge of −1, it has 6 O at 2.23 to 2.48 Å, where Ca had 6 O at 2.30 to 2.42 Å.", "With self-interaction taken out, the study in r²SCAN traps an electron 1.18 eV from the conduction-band bottom, at a charge of 0. Methods can differ by half an eV or more on such a carrier, even on one structure.", "Much of the conduction-band bottom lies on La, whose 4f levels r²SCAN misplaces, so the defect's levels are less sure than usual.", "HSE06 often makes so wide a gap too narrow, by a few tenths of an eV or, in the widest, by over 2 eV, so levels may lie further from one edge or both than is given, and one just inside the true gap may be missed."], "on_the_method": {"known_error": "Twenty donors' levels were 0.13 eV from measured ones on average, but the eight deeper than 0.1 eV were 0.3 off and the worst 1.2."}}, "run_times": {"this_property": ["Our DFT code, r²SCAN single point (18 atoms, 48 k-points): 15 s on 4 vCPUs (AMD EPYC).", "Our DFT code, HSE06 single point (18 atoms, 24 k-points): 41 s on 16 vCPUs (AMD EPYC).", "Our DFT code, r²SCAN single point with band energies (18 atoms, 81 k-points, bands at 4 k-points): 18 s on 4 vCPUs (AMD EPYC).", "Our DFT code, r²SCAN DFPT Γ-point phonons, permittivity and Born charges with their ground state (18 atoms, 48 k-points, further k-points of its own for the field's response): 48 s on 16 vCPUs (AMD EPYC).", "pydefect, finite-size charge corrections, 21 runs: 1 to 4 s each on 4 vCPUs, summing to 55 s.", "Its runs, timed or not, include those on the perfect crystal, and the semilocal search for the defect's structures."]}}